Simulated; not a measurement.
{"formula": "Ni", "space_group": "Fm-3m", "property": "relaxed structure and ground state", "method": {"name": "r²SCAN+D4", "program": "dft", "in_general": "The crystal is relaxed with density functional theory in a plane-wave PAW code, using r²SCAN+D4, with spin. That is r²SCAN, a meta-GGA functional, with the D4 correction for dispersion forces. DFT starts from a learned potential's guess (PET-MAD or PET-OMat) where that lies near the starting structure, and from the starting structure too where the guess goes far. A few collinear magnetic orders are tried wherever a moment survives, and the relaxation keeps the starting symmetry unless such an order lowers it. All this is at 0 K, for perfectly ordered crystals, without zero-point energy, spin–orbit coupling or a Hubbard U. D4 adds an attraction between pairs of atoms, whose strength goes by their elements, their numbers of neighbours and their estimated charges, and a term for triples. For many elements the pairs' strength can change abruptly with the number of neighbours, which put steps of up to 40 meV per atom in the energies of their measured crystals as we scaled the cells. Such steps turned up with Be, Na, Mg, K, Ca, Cr, Mn, Fe, Co, Ni, Rb, Sr, Tc, Ru, Pd, In, Sn, Cs, Ba, Eu, Re, Os, Tl and Pb, though seldom with some of them. Smaller ones, of up to about 7 meV per atom, also turned up with some of the other elements, most often Mo and W.", "caveats": ["In our tests, without D4, r²SCAN made most magnetic metals' net moments too large, a few by over half. A weak moment can be several times too large, and even a large one may not be real."]}, "notes": ["In our tests, without D4, r²SCAN made most magnetic metals' net moments too large, a few by over half. A weak moment can be several times too large, and even a large one may not be real.", "The dispersion term of r²SCAN+D4 can change abruptly with an atom's number of neighbours. As we scaled measured crystals' cells, this put steps of up to 12 meV per atom in the energies of some with Ni. We didn't check this crystal or its elements' references for such a step. One could make its cell and energy wrong."], "structure": {"cell": {"a": 3.468}, "sites": [["Ni", "4a", 0, 0, 0]], "relaxed_in": "r²SCAN+D4", "starting_structure": "a measured one from the Crystallography Open Database", "before_relaxation": {"space_group": "Fm-3m", "cell": {"a": 3.524}, "sites": [["Ni", "4a", 0, 0, 0]]}}, "values": {"volume_Å3_per_atom": 10.42, "density_g_per_cm3": 9.35, "formation_energy_eV_per_atom": 0.0, "band_gap_eV": 0.0, "magnetic_order": "ferromagnetic", "net_spin_moment_μB_per_formula_unit": 0.74, "largest_atomic_spin_moment_μB": 0.81}, "measured": ["Measured at 293 K: a = 3.524 Å (Suh et al., Journal of Materials Science, 1988; COD 9013024). The relaxed volume is 4.7% smaller."], "notes_on_the_results": {"notes": ["Relaxed Ni: space group Fm-3m, 1 atom in the primitive cell, 10.42 Å³ per atom, 9.35 g/cm³", "Neighbours: Ni has 12 Ni at 2.45 Å [cuboctahedron].", "Formation energy: 0.000 eV per atom, from ferromagnetic fcc Ni (space group Fm-3m).", "Magnetism: ferromagnetic, with a net moment of 0.74 μB per formula unit (μ₀M = 0.827 T). The moments within atomic spheres, whose radii are about 0.4 of each atom's shortest bond and so grow with it, are Ni 0.81 μB.", "This is the lowest state found from seven collinear starts. On the structure relaxed from parallel spins, rougher runs with fewer k-points give the states these energies in meV per Ni, by the share of Ni–Ni pairs that are opposed: parallel, 0; 1/4 at 2.45 Å and half at 3.47 Å, +67; 1/3 at 2.45 Å and 1/3 at 3.47 Å (0.6 μB on Ni), +90; half at 2.45 Å and all at 3.47 Å (0.5 μB on Ni), +95. With each relaxed and with the full k-points, the best other state of short period lies 92 meV per Ni higher. An order that turns over less often, as with two layers up and two down, or unevenly, as with one spin in four, lies closer to parallel spins, at +67 meV per Ni in the rougher runs, but isn't counted as the best other state. The list leaves out further states, from +110 up.", "Band gap (r²SCAN+D4): none, so it is a metal. The density of states at the Fermi level, averaged over about 0.1 eV, is 1.17 per eV per atom. Its spin polarisation is 76%, in favour of the minority spin."]}, "run_times": {"this_calculation": ["r²SCAN+D4 single point, 11 runs: from 1 s (1 atom, 9×9×9 k-mesh, spin-polarised) to 10 s (4 atoms, 1,728 k-points, spin-polarised, light settings) on 4 vCPUs (AMD EPYC), summing to 40 s.", "r²SCAN+D4 relaxation, 3 runs (spin-polarised): from 11 s (1 atom, 20×20×20 k-mesh, 5 steps) to 21 s (2 atoms, 4,000 k-points, 5 steps) on 4 vCPUs (AMD EPYC), summing to 43 s.", "r²SCAN+D4 relaxation (2 atoms, 10,976 k-points, spin-polarised, 4 steps): 14 s on 16 vCPUs (AMD EPYC).", "r²SCAN+D4 single point with band energies (1 atom, 27×27×27 k-mesh, bands at 572 k-points, spin-polarised): 17 s on 4 vCPUs (Intel Xeon).", "Together these used 10 vCPU-minutes."]}}